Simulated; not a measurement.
{"formula": "TaAl7", "space_group": "Fm-3m", "property": "orbital make-up of the electronic states", "method": {"name": "r²SCAN, with Löwdin's projections of the states", "program": "our DFT code", "known_error": "In our tests on 61 crystals, our DFT code and VASP agreed within 0.05 eV on a centre and 1 point on a share nine times in ten, but another choice of orbitals often changes a share by 10 to 60% of itself, and typically moves a centre by 0.1 eV, or by 0.3 for an early metal's d and 0.7 for a metal's p."}, "notes": ["Our DFT code projects the states on free atoms' orbitals, made orthogonal by Löwdin's method, and our own script averages over energy, so counts and shares are approximate.", "A shell's centre is the mean energy of the middle 80% of its filled states, over all its element's atoms, and its marks are the means around their 10% and 90% points. Its count includes its share of the bonds, so a formally empty shell has one too.", "Energies are from the Fermi level, and states are counted down to −17 eV. A shell may have gaps between its marks, so its centre is a mean and needn't be a level. Weight in a distant band can pull a mark far out, and the centre too.", "Densities of states are of both spins, and are converged to about 5%, except beside narrow peaks and in dips. Those at the Fermi level are averaged over about 0.1 eV, so beside a steep edge they take in its tail.", "The rest of the states lies in shells that aren't named, such as most elements' outer s, or in no orbital, as between the atoms. Most metals' empty p shells aren't projected on, so their neighbours' counts and shares take in part of that weight.", "These states are calculated without spin–orbit coupling, which would split Ta 5d."], "structure": {"cell": {"a": 7.998}, "sites": [["Ta", "4a", 0, 0, 0], ["Al", "4b", 0.5, 0.5, 0.5], ["Al", "24d", 0, 0.25, 0.25]], "relaxed_in": "r²SCAN", "starting_structure": "a calculated one from the Alexandria database"}, "values": {"filled_shells": {"Ta 5d": {"electrons_per_atom": 4.4, "centre_eV": -2.55, "lower_mark_eV": -5.7, "upper_mark_eV": -0.3}, "Al 3p": {"electrons_per_atom": 2.1, "centre_eV": -4.42, "lower_mark_eV": -8.8, "upper_mark_eV": -0.8}}, "states_at_the_fermi_level_per_eV_per_atom": 0.52, "mean_states_per_eV_per_atom_in_ranges_from_the_fermi_level": {"−1.5 to 0 eV": 0.4, "−0.3 to 0 eV": 0.51, "0 to 0.3 eV": 0.49, "0 to 1.5 eV": 0.49}, "shares_at_the_fermi_level_percent": {"Al 3p": 46, "Ta 5d": 33, "the rest": 21}, "states_at_the_fermi_level_per_eV_per_atom_of_its_element": {"Ta 5d": 1.38, "Al 3p": 0.27}}, "ground_state": {"method": "r²SCAN", "program": "our DFT code", "energy_above_hull_meV_per_atom": 124, "magnetic_order": "none"}, "notes_on_the_results": {"notes": ["Within 1.5 eV of the Fermi level the density of states, per eV and atom and averaged over about 0.1 eV, is highest (0.76) at +0.60 eV. Within 1.5 eV of the Fermi level it is lowest (0.25) at −0.75 eV."]}, "run_times": {"this_property": ["Our DFT code, r²SCAN single point with density of states (8 atoms, 8×8×8 k-mesh, 14×14×14 k-mesh for the density of states): 14 s on 4 vCPUs (Intel Xeon)."]}}